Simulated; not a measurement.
{"layers_of": "cod", "formula": "C8H12", "series": "Only the coverage changes.", "abbreviations": {"cod": "1,5-cyclooctadiene, C8H12"}, "face": "Ru(0001)", "about": "Part of a network of reactions for the thermal atomic layer deposition of Ru on itself. The slab was cut from the crystal at rev-vdW-DF2's lattice (a = 2.711, c = 4.276 Å), and is 6.4 Å thick, with its lowest 50% of atoms held. In rev-vdW-DF2's tests of this slab with Cl, CO and an adatom, a finer k-mesh than the energies' moved an energy of adsorption by up to 0.01 eV (0.5%), a wider cell (where the site was the same) by 0.01 eV (0.6%), and more held layers by 0.07 eV (3.3%), where the percentages are of those energies' mean size.", "method": "Plane-wave PAW DFT in our DFT code. rev-vdW-DF2 made the structures and vibrations, from starts that learned potentials proposed, and r²SCAN+rVV10, optB88-vdW and RPBE are single points on those structures. optB88-vdW is close kin to rev-vdW-DF2, so their agreement shows little. RPBE has no dispersion, so it binds large fragments too weakly, to the slab and to each other. A star marks what is adsorbed. Energies are electronic, with no zero-point energy unless they say so. PET-MAD ran with D3 dispersion. The slab is Ru100, with its lowest 50 atoms held, in a cell of 1.59 nm² by 25 Å, with a dipole correction. Its k-mesh is 2×2 shifted for structures and 3×3 shifted for energies, which are extrapolated from a Gaussian smearing of 0.2 eV. Each energy had a search for lower electronic states. rev-vdW-DF2's also tested for a magnet, and the other methods have spin only where it found one. Each layer is the lowest that was found with every copy whole and touching the slab, and with no atom of the slab over about 1.8 Å from its site. It has to repeat with the cell, so an order that doesn't fit is missed. Copies may not come within bonding distance, of about 1.25 single bonds, except by metal, Si or B atoms, or as bare P. Nothing here tests a layer against breaking up, or against a compound of the film. The cell holds only a few copies, and some counts can't pack evenly in it. So where the binding jumps, and by how much, depends on the cell as well as on the ligand. ", "known_errors": ["Against 9 binding energies of H, O and small molecules on Ru, Rh and Ir, derived from measurements, the mean absolute error was 0.33 eV (29% of the mean size) in rev-vdW-DF2, 0.49 (43%) in r²SCAN+rVV10, 0.33 (29%) in optB88-vdW and 0.29 (25%) in RPBE. In rev-vdW-DF2, all of them were too strong. RPBE's error is mostly that of NH₃ and two alkanes, which it binds too weakly or not at all. In rev-vdW-DF2, 7 differences between them of over 0.2 eV (0.61 on average) were 25% off, and 100% had the right sign. So rev-vdW-DF2 missed our pass mark (0.2 eV and 25%, with differences under 50% off and 85% right in sign). Trends between faces are barely tested. No measured case had a halogen, a precursor or a large ligand, or was on Mo or a compound.", "Against the 7 densest layers seen in vacuum on Ru and Rh, the mean absolute error was 0.10 of a layer (17% of the mean size) in rev-vdW-DF2, 0.14 (23%) in r²SCAN+rVV10, 0.10 (17%) in optB88-vdW and 0.08 (14%) in RPBE. Ours end where one more molecule binds by under 30 kT, partly at assumed temperatures, and Cl's and Br's were 56% and 31% too dense in rev-vdW-DF2, though slow sticking may limit the measured ones. Against 2 measured falls of binding with coverage on Ru, the mean absolute error was 0.18 eV (41% of the mean size) in rev-vdW-DF2, 0.15 (34%) in r²SCAN+rVV10, 0.18 (40%) in optB88-vdW and 0.07 (16%) in RPBE. So rev-vdW-DF2 met our pass mark (20% in the layers, and 0.2 eV and 50% in the falls). No measured case was of a large ligand, or on Mo or a compound.", "For 42 random fragments and faces, a search twice as long from another seed differed by 0.010 eV a copy on average over 216 counts (4% of their mean change with coverage), and 0.24 at worst, where no atom of the slab had moved by over 0.8 Å. Where one had, it was 0.037 eV a copy on average over 69 counts (11% of their mean change with coverage), and 0.23 at worst.", "In 54 random cases with no spin in the narrower cells, VASP's r²SCAN+rVV10 gave the changes in a copy's mean energy with coverage within 0.011 eV of this program's on average (2.4% of their mean size), and 0.05 eV at worst."], "search": "At each count the learned potential PET-MAD began 48 to 128 relaxations, of ordered and random arrangements and of changes to the lowest. Another learned potential also ranked the lowest, with short anneals. DFT relaxed up to 5 of each count, and a lower one may exist.", "reaction": "cod(g) → cod*", "how_to_read": "A further copy's energy is the mean for those added since the row before. Structures have z from the clean slab's highest atom, and leave out H. Distances between copies leave out H.", "clean_face_in_rev-vdW-DF2": {"sides_Å": [[13.55, 0.0], [-6.78, 11.74]], "repeats_of_its_smallest_cell": 25, "work_function_eV": 5.29, "highest_atoms_Å": "Ru 0.00 1.57 -2.07; Ru -1.36 3.91 -2.07; Ru -2.71 6.26 -2.07; Ru -4.07 8.61 -2.07; Ru -5.42 10.96 -2.07; Ru 2.71 1.57 -2.07; Ru 1.35 3.91 -2.07; Ru 0.00 6.26 -2.07; Ru -1.36 8.61 -2.07; Ru -2.71 10.96 -2.07; Ru 5.42 1.57 -2.07; Ru 4.06 3.91 -2.07; Ru 2.71 6.26 -2.07; Ru 1.35 8.61 -2.07; Ru 0.00 10.96 -2.07; Ru 8.13 1.57 -2.07; Ru 6.78 3.91 -2.07; Ru 5.42 6.26 -2.07; Ru 4.06 8.61 -2.07; Ru 2.71 10.96 -2.07; Ru 10.84 1.57 -2.07; Ru 9.49 3.91 -2.07; Ru 8.13 6.26 -2.07; Ru 6.77 8.61 -2.07; Ru 5.42 10.96 -2.07; Ru 1.35 0.78 0.00; Ru 0.00 3.13 0.00; Ru -1.36 5.48 0.00; Ru -2.71 7.83 0.00; Ru -4.07 10.17 0.00; Ru 4.06 0.78 0.00; Ru 2.71 3.13 0.00; Ru 1.35 5.48 0.00; Ru 0.00 7.83 0.00; Ru -1.36 10.17 0.00; Ru 6.78 0.78 0.00; Ru 5.42 3.13 0.00; Ru 4.06 5.48 0.00; Ru 2.71 7.83 0.00; Ru 1.35 10.17 0.00; Ru 9.49 0.78 0.00; Ru 8.13 3.13 0.00; Ru 6.78 5.48 0.00; Ru 5.42 7.83 0.00; Ru 4.06 10.17 0.00; Ru 12.20 0.78 0.00; Ru 10.84 3.13 0.00; Ru 9.49 5.48 0.00; Ru 8.13 7.83 0.00; Ru 6.78 10.17 0.00"}, "layers": [{"copies": 1, "per_nm²": 0.6, "each_further_copy_eV": {"rev-vdW-DF2": -2.42, "r²SCAN+rVV10": -2.91, "optB88-vdW": -2.16, "RPBE": -0.12, "range": "2.79 eV, 147% of their mean size (0.75 eV without RPBE)", "signs": "agree"}, "in_rev-vdW-DF2": {"copies_by_their_bonds": {"C to 1 Ru (×4); H to 1 Ru (×2)": 1}, "bonds_to_the_slab_Å": {"C–Ru": "2.18 to 2.21", "H–Ru": "1.91 to 1.92"}, "mean_bader_charge_e": -0.37, "work_function_eV": 4.3, "largest_move_of_a_slab_atom_Å": 0.12, "structure_Å": "C 5.52 9.00 2.00; C 5.86 7.62 2.24; C 5.08 6.64 3.10; C 3.84 5.94 2.55; C 2.65 6.69 1.99; C 2.31 8.07 2.25; C 3.10 9.04 3.12; C 4.33 9.75 2.55"}}, {"copies": 2, "per_nm²": 1.3, "each_further_copy_eV": {"rev-vdW-DF2": -2.13, "r²SCAN+rVV10": -2.59, "optB88-vdW": -1.88, "RPBE": 0.17, "range": "2.76 eV, 163% of their mean size (0.71 eV without RPBE)", "signs": "differ, but only by RPBE's"}, "mean_of_all_copies_eV": {"rev-vdW-DF2": -2.27, "r²SCAN+rVV10": -2.75, "optB88-vdW": -2.02, "RPBE": 0.02}, "in_rev-vdW-DF2": {"copies_by_their_bonds": {"C to 2 Ru (×4); H to 1 Ru (×4)": 1, "C to 1 Ru (×4); H to 1 Ru (×2)": 1}, "bonds_to_the_slab_Å": {"C–Ru": "2.18 to 2.37", "H–Ru": "1.84 to 1.97"}, "to_the_nearest_other_copy_Å": "3.89", "mean_bader_charge_e": -0.54, "work_function_eV": 3.68, "largest_move_of_a_slab_atom_Å": 0.48, "structure_Å": "C 10.14 2.18 2.06; C 8.69 2.20 1.98; C 7.77 1.52 2.99; C 8.08 0.04 3.22; C 8.83 -0.61 2.05; C 10.28 -0.62 1.98; C 11.18 0.04 3.01; C 10.88 1.53 3.23; C 4.17 6.56 2.06; C 4.49 5.17 2.26; C 3.70 4.19 3.10; C 2.44 3.52 2.54; C 1.27 4.31 1.97; C 0.94 5.68 2.25; C 1.73 6.60 3.16; C 2.98 7.31 2.63"}}, {"copies": 3, "per_nm²": 1.9, "each_further_copy_eV": {"rev-vdW-DF2": -1.95, "r²SCAN+rVV10": -2.39, "optB88-vdW": -1.81, "RPBE": 0.51, "range": "2.90 eV, 174% of their mean size (0.58 eV without RPBE)", "signs": "differ, but only by RPBE's"}, "mean_of_all_copies_eV": {"rev-vdW-DF2": -2.17, "r²SCAN+rVV10": -2.63, "optB88-vdW": -1.95, "RPBE": 0.19}, "in_rev-vdW-DF2": {"copies_by_their_bonds": {"C to 2 Ru (×4); H to 1 Ru (×4)": 1, "C to 1 Ru (×4); H to 1 Ru (×2)": 1, "C to 1 Ru (×4); H to 1 Ru": 1}, "bonds_to_the_slab_Å": {"C–Ru": "2.17 to 2.40", "H–Ru": "1.85 to 2.00"}, "to_the_nearest_other_copy_Å": "3.79 to 3.84", "mean_bader_charge_e": -0.6, "work_function_eV": 3.24, "largest_move_of_a_slab_atom_Å": 0.5, "structure_Å": "C 10.15 2.20 2.06; C 8.70 2.22 2.00; C 7.80 1.55 3.02; C 8.16 0.09 3.28; C 8.86 -0.58 2.09; C 10.30 -0.61 1.99; C 11.22 0.07 3.00; C 10.92 1.56 3.21; C 4.19 6.59 2.04; C 4.55 5.20 2.25; C 3.78 4.21 3.11; C 2.52 3.53 2.57; C 1.34 4.30 2.00; C 0.99 5.67 2.30; C 1.79 6.60 3.20; C 3.02 7.33 2.65; C -5.15 9.68 1.99; C -4.13 10.68 2.24; C -2.93 10.48 3.15; C -1.70 9.72 2.64; C -1.77 8.33 2.03; C -2.78 7.34 2.27; C -4.01 7.55 3.14; C -5.22 8.29 2.59"}}, {"copies": 4, "per_nm²": 2.5, "each_further_copy_eV": {"rev-vdW-DF2": -0.69, "r²SCAN+rVV10": -0.8, "optB88-vdW": -0.92, "RPBE": 0.72, "range": "1.64 eV, 210% of their mean size (0.23 eV without RPBE)", "signs": "differ, but only by RPBE's"}, "mean_of_all_copies_eV": {"rev-vdW-DF2": -1.8, "r²SCAN+rVV10": -2.17, "optB88-vdW": -1.69, "RPBE": 0.32}, "in_rev-vdW-DF2": {"copies_by_their_bonds": {"C to 2 Ru (×4); H to 1 Ru (×4)": 1, "C to 1 Ru (×4); H to 1 Ru": 1, "C to 2 Ru (×2); H to 1 Ru (×2)": 1, "C to 1 Ru; C to 2 Ru": 1}, "bonds_to_the_slab_Å": {"C–Ru": "2.14 to 2.53", "H–Ru": "1.84 to 1.98"}, "to_the_nearest_other_copy_Å": "3.50 to 3.61", "mean_bader_charge_e": -0.48, "work_function_eV": 3.34, "largest_move_of_a_slab_atom_Å": 0.52, "structure_Å": "C -0.18 10.12 2.08; C 0.55 8.86 2.04; C 1.58 8.41 3.07; C 2.64 9.48 3.33; C 2.89 10.36 2.10; C 2.20 11.63 1.98; C 1.17 12.11 2.99; C 0.00 11.14 3.20; C -4.15 6.50 2.11; C -4.46 5.11 2.29; C -3.68 4.11 3.13; C -2.40 3.47 2.58; C -1.25 4.26 1.99; C -0.93 5.63 2.30; C -1.75 6.50 3.24; C -2.98 7.25 2.71; C -6.17 11.38 1.92; C -4.71 11.39 1.93; C -3.95 12.08 3.04; C -3.69 11.15 4.23; C -4.81 10.47 4.97; C -6.16 10.48 4.96; C -7.25 11.18 4.20; C -6.97 12.09 3.00; C 6.24 5.56 4.73; C 5.83 4.28 4.72; C 4.44 3.79 4.41; C 4.14 3.71 2.89; C 4.04 5.08 2.27; C 5.26 5.84 2.01; C 5.50 7.09 2.86; C 5.39 6.75 4.37"}}, {"copies": 5, "per_nm²": 3.1, "each_further_copy_eV": {"rev-vdW-DF2": -1.14, "r²SCAN+rVV10": -1.26, "optB88-vdW": -1.39, "RPBE": 0.07, "range": "1.46 eV, 151% of their mean size (0.25 eV without RPBE)", "signs": "differ, but only by RPBE's"}, "mean_of_all_copies_eV": {"rev-vdW-DF2": -1.67, "r²SCAN+rVV10": -1.99, "optB88-vdW": -1.63, "RPBE": 0.27}, "in_rev-vdW-DF2": {"copies_by_their_bonds": {"C to 2 Ru (×2); H to 1 Ru (×2)": 5}, "bonds_to_the_slab_Å": {"C–Ru": "2.18 to 2.38", "H–Ru": "1.90"}, "to_the_nearest_other_copy_Å": "3.84", "mean_bader_charge_e": -0.37, "work_function_eV": 3.41, "largest_move_of_a_slab_atom_Å": 0.19, "structure_Å": "C 8.76 4.34 1.93; C 10.21 4.34 1.93; C 10.99 5.09 3.00; C 11.26 4.24 4.24; C 10.15 3.57 5.01; C 8.81 3.57 5.01; C 7.70 4.24 4.23; C 7.98 5.09 2.99; C -4.79 9.04 1.93; C -3.34 9.04 1.93; C -2.56 9.79 3.00; C -2.29 8.93 4.23; C -3.39 8.26 5.01; C -4.74 8.26 5.01; C -5.84 8.93 4.23; C -5.57 9.79 3.00; C 1.98 1.99 1.93; C 3.44 1.99 1.93; C 4.21 2.74 3.00; C 4.48 1.88 4.24; C 3.38 1.21 5.01; C 2.03 1.22 5.01; C 0.93 1.89 4.23; C 1.21 2.74 2.99; C 1.98 6.69 1.93; C 3.44 6.69 1.93; C 4.21 7.44 3.00; C 4.48 6.58 4.24; C 3.38 5.92 5.01; C 2.03 5.92 5.01; C 0.93 6.58 4.23; C 1.21 7.44 2.99; C 1.98 11.38 1.93; C 3.44 11.38 1.93; C 4.21 12.13 3.00; C 4.49 11.27 4.23; C 3.38 10.61 5.01; C 2.04 10.61 5.01; C 0.93 11.28 4.23; C 1.21 12.13 3.00"}}, {"copies": 6, "per_nm²": 3.8, "each_further_copy_eV": {"rev-vdW-DF2": 1.09, "r²SCAN+rVV10": 0.81, "optB88-vdW": 0.7, "RPBE": 4.75, "range": "4.05 eV, 220% of their mean size (0.39 eV without RPBE)", "signs": "agree"}, "mean_of_all_copies_eV": {"rev-vdW-DF2": -1.21, "r²SCAN+rVV10": -1.52, "optB88-vdW": -1.24, "RPBE": 1.02}, "in_rev-vdW-DF2": {"copies_by_their_bonds": {"C to 1 Ru; C to 2 Ru; H to 1 Ru": 3, "C to 1 Ru (×2)": 3}, "bonds_to_the_slab_Å": {"C–Ru": "2.14 to 2.46", "H–Ru": "1.88 to 1.99"}, "to_the_nearest_other_copy_Å": "3.24 to 3.29", "mean_bader_charge_e": -0.35, "work_function_eV": 3.76, "largest_move_of_a_slab_atom_Å": 0.21, "structure_Å": "C 4.04 12.68 5.08; C 5.11 13.49 5.14; C 5.37 14.69 4.27; C 5.96 14.33 2.87; C 4.91 13.79 1.95; C 4.50 12.42 2.19; C 3.13 12.14 2.74; C 2.90 12.85 4.11; C 6.14 7.80 5.22; C 6.87 8.92 5.24; C 6.52 10.19 4.52; C 6.89 10.19 3.01; C 5.88 9.49 2.09; C 5.91 8.01 2.13; C 4.98 7.19 3.02; C 4.85 7.69 4.48; C 2.44 3.21 2.25; C 3.69 3.90 2.03; C 4.84 3.62 2.99; C 4.42 4.13 4.42; C 4.24 3.08 5.48; C 3.18 2.27 5.57; C 2.03 2.26 4.61; C 2.41 1.98 3.12; C 0.86 6.83 5.23; C 1.63 7.93 5.18; C 1.41 9.04 4.20; C 1.92 8.84 2.75; C 1.31 7.74 1.87; C 1.32 6.30 2.20; C 0.14 5.79 3.03; C -0.27 6.61 4.27; C -2.20 10.20 5.15; C -1.08 10.93 5.19; C -0.80 12.16 4.36; C -0.31 11.93 2.90; C -1.44 11.41 2.02; C -1.89 10.05 2.24; C -3.27 9.88 2.83; C -3.37 10.49 4.26; C 8.23 5.28 1.96; C 9.15 6.39 2.08; C 10.27 6.38 3.10; C 9.77 6.69 4.54; C 9.77 5.50 5.46; C 8.93 4.46 5.36; C 7.85 4.33 4.32; C 8.37 4.08 2.87"}}, {"copies": 7, "per_nm²": 4.4, "each_further_copy_eV": {"rev-vdW-DF2": 4.89, "r²SCAN+rVV10": 4.48, "optB88-vdW": 4.95, "RPBE": 8.93, "range": "4.45 eV, 77% of their mean size (0.47 eV without RPBE)", "signs": "agree"}, "mean_of_all_copies_eV": {"rev-vdW-DF2": -0.34, "r²SCAN+rVV10": -0.67, "optB88-vdW": -0.36, "RPBE": 2.15}, "in_rev-vdW-DF2": {"copies_by_their_bonds": {"C to 1 Ru (×2)": 3, "C to 1 Ru; C to 2 Ru": 2, "C to 2 Ru (×2); H to 1 Ru (×2)": 1, "C to 1 Ru; C to 2 Ru; H to 1 Ru": 1}, "bonds_to_the_slab_Å": {"C–Ru": "2.08 to 2.48", "H–Ru": "1.85 to 1.94"}, "to_the_nearest_other_copy_Å": "2.97 to 3.10", "mean_bader_charge_e": -0.36, "work_function_eV": 3.67, "largest_move_of_a_slab_atom_Å": 0.28, "structure_Å": "C 5.38 9.20 5.14; C 5.67 10.49 5.36; C 6.75 11.26 4.69; C 6.62 11.55 3.17; C 6.85 10.36 2.28; C 5.72 9.48 2.00; C 5.67 8.15 2.75; C 6.17 8.35 4.20; C 10.95 2.04 2.15; C 12.09 2.91 1.97; C 12.21 4.08 2.89; C 12.87 3.78 4.27; C 12.00 3.84 5.48; C 11.07 2.91 5.71; C 10.86 1.81 4.72; C 10.12 2.23 3.41; C 1.89 2.39 5.30; C 2.46 1.20 5.52; C 3.63 0.70 4.73; C 3.39 0.27 3.25; C 3.57 1.34 2.17; C 2.37 2.17 1.90; C 2.02 3.36 2.82; C 2.46 3.34 4.30; C 6.12 4.40 1.87; C 6.88 3.17 1.98; C 6.75 2.35 3.25; C 7.23 3.09 4.54; C 6.16 3.31 5.57; C 5.27 4.30 5.41; C 5.33 5.24 4.24; C 5.00 4.68 2.83; C 8.91 8.11 5.33; C 8.77 6.78 5.45; C 9.48 5.76 4.63; C 8.96 5.62 3.17; C 9.80 6.28 2.09; C 9.53 7.73 1.91; C 10.00 8.83 2.87; C 9.88 8.86 4.46; C 2.01 6.62 5.09; C 0.77 6.43 5.56; C -0.44 7.20 5.12; C -0.99 6.99 3.67; C -0.16 7.45 2.48; C 1.03 6.74 2.04; C 2.37 7.19 2.58; C 2.33 7.64 4.05; C 1.36 11.76 5.29; C 0.05 11.65 5.06; C -0.57 10.59 4.20; C -0.49 10.82 2.67; C 0.86 10.40 2.17; C 2.01 11.25 2.21; C 2.97 10.86 3.33; C 2.37 10.79 4.78"}}], "denser_layers": "The search stopped once further copies bound over 3.5 eV more weakly than a lone one on PET-MAD. Beyond 5 in the cell further copies are unbound against cod(g) in every method, so those rows are forced packings. A real layer may saturate well before that.", "unevenness": "In rev-vdW-DF2 these counts lie above patches of a thinner and a denser layer: 4 (0.23 eV a cell). Either the copies gather into islands, or the cell or the search missed a lower arrangement.", "whether_the_methods_agree_on_further_copies": {"margin_eV": 0.05, "on_each_member's_sign": {"agree": 3, "disagree": 4}, "on_each_pair's_order": {"agree": 19, "disagree": 2}}, "run_times": ["a search for a fragment's layers with the learned potential PET-MAD (260 atoms): 7,534 s on 16 vCPUs (AMD EPYC).", "anneals by molecular dynamics, and relaxations with a learned potential, and not DFT, 7 runs (120 to 240 atoms): 61 to 138 s each on one shared H100.", "relaxations with a learned potential, and not DFT, 7 runs (120 to 240 atoms): 1 to 3 s each on one shared H100.", "rev-vdW-DF2 relaxation of a slab in our DFT code, 31 runs (100 to 240 atoms): 82 to 1,126 s each on 16 vCPUs (AMD EPYC, Intel Xeon).", "rev-vdW-DF2 single point on a slab in our DFT code, with a search for lower electronic states, 7 runs (100 to 200 atoms): 47 to 1,807 s each on 16 vCPUs (AMD EPYC, Intel Xeon).", "r²SCAN+rVV10 single point on a slab in our DFT code, with a search for lower electronic states, 6 runs (100 to 200 atoms): 266 to 619 s each on 16 vCPUs (AMD EPYC).", "optB88-vdW single point on a slab in our DFT code, with a search for lower electronic states, 6 runs (100 to 200 atoms): 78 to 226 s each on 16 vCPUs (AMD EPYC).", "RPBE single point on a slab in our DFT code, with a search for lower electronic states, 6 runs (100 to 200 atoms): 54 to 160 s each on 16 vCPUs (AMD EPYC, Intel Xeon).", "rev-vdW-DF2 single point on a slab in our DFT code, with a search for lower electronic states, 2 runs (220 to 240 atoms): 496 to 690 s each on 32 vCPUs (AMD EPYC).", "r²SCAN+rVV10 single point on a slab in our DFT code, with a search for lower electronic states, 2 runs (220 to 240 atoms): 258 to 262 s each on 32 vCPUs (AMD EPYC).", "optB88-vdW single point on a slab in our DFT code, with a search for lower electronic states, 2 runs (220 to 240 atoms): 67 to 216 s each on 32 vCPUs (AMD EPYC, Intel Xeon).", "RPBE single point on a slab in our DFT code, with a search for lower electronic states, 2 runs (220 to 240 atoms): 65 to 170 s each on 32 vCPUs (AMD EPYC, Intel Xeon)."]}